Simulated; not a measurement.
{"formula": "AuAlS2", "space_group": "P6_3/mmc", "property": "Seebeck coefficient against doping and temperature", "of": {"carriers": "holes"}, "method": {"name": "Boltzmann equation at a constant relaxation time, on HSE06's bands with spin–orbit coupling, as our own script fitted them to its levels and r²SCAN's", "program": "The DFT code and BoltzTraP2 26.3.1", "known_error": "In our only tests with gaps over 1 eV in r²SCAN, on three oxides and TiCoSb, whose gaps reach 2.2 eV, it fell short of all 14 measured coefficients, typically by a third. Our checks add no k-points between the lines that a note describes, so a value can occasionally be off by several times what they show, above all where many bands cross near an edge, as in a supercell."}, "notes": ["Each mass is that of one parabolic band with as many holes and the same conductivity or Seebeck coefficient.", "The values without an axis are for grains of all orientations side by side.", "While one sign of carrier conducts, the coefficient depends on how the relaxation time changes with energy, and not on its length. The second set of values has scattering in proportion to the density of states, which in doped crystals missed measurements by more, nearly always falling short, and sometimes had the wrong sign.", "Doping only moves the Fermi level in the static crystal's bands, which is crude at 10²¹ per cm³. Phonon drag and polarons are left out, and whether the crystal can be so doped or so heated isn't calculated.", "The remaining notes are on the crystal's structure and ground state.", "The gap in r²SCAN is typically 20 to 30% too narrow, by our tests."], "caution": "Some of these results are doubtful; see the notes after them.", "structure": {"cell": {"a": 3.541, "c": 14.285}, "sites": [["Au", "2c", "1/3", "2/3", 0.25], ["Al", "2a", 0, 0, 0], ["S", "4f", "1/3", "2/3", 0.089]], "relaxed_in": "r²SCAN", "starting_structure": "a calculated one, made by putting other elements into a structure from the Materials Project or the Crystallography Open Database and relaxing it with the learned potential PET-OMat"}, "values": {"net_doping_per_cm3": [1e+18, 1e+19, 1e+20, 1e+21], "seebeck_coefficient_microvolt_per_K": {"300 K": [619, 421, 229, 82], "600 K": [727, 529, 334, 167], "900 K": [798, 600, 403, 220]}, "seebeck_coefficient_with_scattering_by_density_of_states_microvolt_per_K": {"300 K": [569, 372, 184, 37], "600 K": [661, 463, 268, 92], "900 K": [724, 525, 329, 148]}, "seebeck_coefficient_by_axis_microvolt_per_K": {"a": {"300 K": [610, 412, 220, 77], "600 K": [721, 523, 329, 167], "900 K": [799, 601, 405, 225]}, "c": {"300 K": [633, 436, 244, 88], "600 K": [736, 538, 342, 166], "900 K": [797, 598, 401, 214]}}, "conductivity_over_relaxation_time_1e18_per_ohm_m_s": {"300 K": [0.039, 0.39, 3.7, 31], "600 K": [0.032, 0.32, 3.1, 28], "900 K": [0.028, 0.28, 2.7, 26]}, "conductivity_over_relaxation_time_by_axis_1e18_per_ohm_m_s": {"a": {"300 K": [0.036, 0.36, 3.5, 25], "600 K": [0.028, 0.28, 2.7, 24], "900 K": [0.024, 0.24, 2.4, 22]}, "c": {"300 K": [0.043, 0.43, 4.3, 41], "600 K": [0.04, 0.4, 3.9, 37], "900 K": [0.035, 0.35, 3.5, 33]}}, "fermi_level_below_the_valence_band_top_eV": {"300 K": [-0.12, -0.06, 0.0, 0.12], "600 K": [-0.31, -0.19, -0.07, 0.08], "900 K": [-0.52, -0.34, -0.16, 0.04]}, "conductivity_mass_in_electron_masses": {"300 K": [0.73, 0.73, 0.75, 0.92], "600 K": [0.88, 0.89, 0.9, 1.0], "900 K": [1.0, 1.0, 1.0, 1.1]}, "seebeck_mass_in_electron_masses": {"300 K": [2.6, 2.6, 2.7, 2.8], "600 K": [3.1, 3.1, 3.1, 3.6], "900 K": [3.5, 3.5, 3.6, 3.8]}, "highest_power_factor_over_relaxation_time_1e10_W_per_m_K2_s": {"300 K": 23, "600 K": 78, "900 K": 120}, "doping_at_that_power_factor_per_cm3": {"300 K": 3e+20, "600 K": 1e+21, "900 K": 1e+21}, "seebeck_coefficient_at_that_power_factor_microvolt_per_K": {"300 K": 151, "600 K": 167, "900 K": 220}, "gap_of_these_bands_eV": 2.37}, "ground_state": {"method": "r²SCAN", "program": "dft", "energy_above_hull_meV_per_atom": 0, "magnetic_order": "none"}, "notes_on_the_results": {"notes": ["The bands are r²SCAN's, corrected by a fit to HSE06's own levels at 43 k-points. Near the edges the fit misses a point that is left out of it by about 5 meV, on average.", "The bands have a gap of 2.37 eV, against a gap of 1.89 eV in r²SCAN with spin–orbit coupling.", "The sums count the calculated bands' states within 1.2 eV of the band edges, with BoltzTraP2's limit on the Fermi function's argument (fd._FD_XMAX) set to 60. For the second set, our script finds the mean squared velocity at each energy in bins of 0.005 meV, on up to eight randomly shifted k-meshes.", "BoltzTraP2 interpolated the bands from 455 k-points that symmetry leaves distinct, and misses further points near the edges by about 1 meV. The crystal's lattice planes lie up to 14.3 Å apart, so each k-point near a band edge was put on a line of 12 across the zone, at right angles to those planes. As a check, the sums were repeated with lines of half as many, and with a Fourier series that is smoother from one line to the next, each time with other random shifts. That changes the given tables of Seebeck coefficients and conductivities by 2% or less, with a coefficient's size taken as at least 86 μV/K and at most 500.", "The highest power factor is sought among the dopings of 10¹⁷ to 10²¹ per cm³ that give the coefficient the carriers' own sign, and leave the Fermi level within 0.5 eV of the gap. At 600 and 900 K it is still rising at one of those limits."]}, "run_times": {"this_property": ["r²SCAN+SOC single point with band energies, 4 runs (8 atoms, 98 k-points): from 10 s (bands at 32 k-points) to 30 s (bands at 126 k-points) on 16 vCPUs (Intel Xeon), summing to 62 s.", "r²SCAN+SOC single point with band energies (8 atoms, 98 k-points, bands at 12 k-points): 12 s on 4 vCPUs (Intel Xeon).", "Gaussian-process model of a hybrid's correction to the bands, 3 runs: 1 to 2 s each on 4 vCPUs (AMD EPYC), summing to 4 s.", "HSE06+SOC single point with band energies, 2 runs (8 atoms, 54 k-points, light settings): 2.3 min (bands at 18 k-points) and 2.5 min (bands at 13 k-points) on 16 vCPUs (Intel Xeon).", "r²SCAN+SOC single point with band energies, 2 runs (8 atoms, 98 k-points, bands at 135 k-points): 46 to 47 s each on 16 vCPUs (Intel Xeon).", "BoltzTraP2, band interpolation and Boltzmann transport, 3 runs (8 atoms): from 20 s (8 bands, 326 irreducible k-points) to 21 s (9 bands, 455 irreducible k-points) on 4 vCPUs (AMD EPYC), summing to 62 s.", "Together these used 2.1 vCPU-hours."]}}